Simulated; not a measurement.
{"formula": "ZrTiNb", "space_group": "I2_12_12_1", "property": "plasma frequency and Fermi velocity", "method": {"name": "r²SCAN", "program": "The DFT code and BoltzTraP2 26.3.1", "known_error": "In our tests on 28 metals, its plasma frequencies missed the measured ones by 13% in the median and were mostly too high, most of all in the magnets Fe and FeSn, at 1.7 and 2.6 times the measured."}, "notes": ["BoltzTraP2 interpolated the bands from 698 irreducible k-points. The sums over the Fermi surface are at 300 K, without spin–orbit coupling. The plasma frequency is Drude's, unscreened. All electrons are taken to have one mean free path λ, which isn't calculated. Correlations that make electrons heavier are left out."], "structure": {"cell": {"a": 5.161, "b": 5.781, "c": 7.951}, "sites": [["Zr", "4c", 0, 0.25, 0.1252], ["Ti", "4a", 0.5026, 0, 0.25], ["Nb", "4b", 0.25, 0.7827, 0]], "relaxed_in": "r²SCAN", "starting_structure": "a calculated one from the Alexandria database"}, "values": {"plasma_frequency_eV": 2.18, "rms_fermi_velocity_1e5_m_per_s": 1.49, "resistivity_times_mean_free_path_1e-16_ohm_m2": 16.8, "lowest_plasma_frequency_eV": 1.89, "highest_plasma_frequency_eV": 2.31, "resistivity_times_mean_free_path_along_best_axis_1e-16_ohm_m2": 14.5, "resistivity_times_mean_free_path_along_worst_axis_1e-16_ohm_m2": 20.5}, "ground_state": {"method": "r²SCAN", "program": "dft", "energy_above_hull_meV_per_atom": 105, "magnetic_order": "none"}, "notes_on_the_results": {"notes": ["The plasma frequency is 2.31 eV along a, 2.30 along b and 1.89 along c, with a root mean square of 2.18. On their own k-mesh, these sums have 1.62 states per eV and atom at the Fermi level.", "The resistivity times λ is 14.5 × 10⁻¹⁶ Ω m² along a, 16.5 along b and 20.5 along c, with a harmonic mean of 16.8.", "The remaining notes are on the crystal's structure and ground state.", "The crystal's relaxation began in space group Imma with 6 atoms in the primitive cell, and didn't keep that symmetry."]}, "run_times": {"this_property": ["r²SCAN single point with band energies, 5 runs (6 atoms, 384 k-points): from 48 s (bands at 106 k-points) to 2.0 min (bands at 698 k-points) on 4 vCPUs (Intel Xeon), summing to 7.1 min.", "BoltzTraP2, band interpolation and Boltzmann transport, 3 runs (6 atoms, 7 bands): from 7 s (106 irreducible k-points) to 8 s (698 irreducible k-points) on 4 vCPUs, summing to 23 s.", "Together these used 30 vCPU-minutes."]}}